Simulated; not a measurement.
{"formula": "MnFe3Ga2", "space_group": "C2/c", "property": "Bader charges", "method": {"name": "r²SCAN, with Bader's analysis of the density", "program": "our DFT code", "known_error": "In our tests on over 100 crystals, our DFT code's and VASP's mean charges of an element differed by 0.01 e in the median, and by about 0.3 e at most, in perchlorates, where our DFT code's match a calculation with all the electrons."}, "notes": ["Sites are numbered by element in the order of the structure's list, and are given only where an element's atoms differ by 0.05 e or more.", "A Bader charge is not an oxidation state: in a salt it's usually smaller, and in an alloy it also counts how the atoms share the space.", "Our own script averages the atoms' charges, and gives any maximum of the density on a bond between two like atoms of a non-metal or metalloid to those atoms.", "Electrons between the atoms, as in an electride, count as an atom's unless the density has a maximum there.", "The remaining notes are on the crystal's structure and ground state.", "r²SCAN puts the magnetic metals Cr, Fe and Co too low in energy beside many of their compounds, so one that has been made can seem unstable, most of all where that element is among its competing phases.", "r²SCAN can give a metal moments that are too large, or that the real one lacks, and can choose the wrong order."], "structure": {"cell": {"a": 10.33, "b": 8.205, "c": 8.781, "beta": 125.88}, "sites": [["Mn", "8f", 0.2035, 0.1272, 0.0822], ["Fe", "8f", 0.038, 0.3799, 0.9096], ["Fe", "8f", 0.0505, 0.1306, 0.4139], ["Fe", "8f", 0.2001, 0.3781, 0.5753], ["Ga", "8f", 0.1202, 0.1202, 0.7419], ["Ga", "8f", 0.1258, 0.3704, 0.248]], "relaxed_in": "r²SCAN", "starting_structure": "a calculated one from the Alexandria database"}, "values": {"mean_charges_e": {"Mn": 0.31, "Fe": -0.05, "Ga": -0.08}, "charges_of_unlike_sites_e": {"Fe1": -0.06, "Fe2": -0.07, "Fe3": -0.02, "Ga1": -0.12, "Ga2": -0.04}, "mean_basin_volumes_Å3": {"Mn": 11.8, "Fe": 12.2, "Ga": 13.5}}, "ground_state": {"method": "r²SCAN", "program": "our DFT code", "energy_above_hull_meV_per_atom": 76, "magnetic_order": "ferromagnetic"}, "run_times": {"this_property": ["Our DFT code, r²SCAN single point with Bader charges (24 atoms, 288 k-points, spin-polarised): 2.6 min on 16 vCPUs (AMD EPYC)."]}}